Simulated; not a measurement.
{"formula": "SmMn4Co8", "space_group": "I4/mmm", "property": "magnetic moments under pressure", "method": {"name": "r²SCAN, from cells of slightly less and more volume with the shape and atoms relaxed, at 0 K", "program": "our DFT code", "known_error": "In our tests of r²SCAN on three strongly magnetic metals, the net moment's fall with pressure was within 12% of the measured one in two of them, but three times too small in YFe₂, and in 29 crystals whose d ln m/d ln V was 1 or more, another meta-GGA found no magnetic order in half, and typically differed by a factor of two in the rest; none of those tests used our PAW files with 4f in the core."}, "notes": ["The remaining notes are on the crystal's structure and ground state.", "Sm is calculated as trivalent, with its 4f electrons held in the core, so their moment and levels are left out. Its PAW file is pslibrary's, regenerated with an added f projector that was set by agreement with VASP.", "r²SCAN puts the magnetic metals Cr, Fe and Co too low in energy beside many of their compounds, so one that has been made can seem unstable, most of all where that element is among its competing phases.", "r²SCAN can give a metal moments that are too large, or that the real one lacks, and can choose the wrong order."], "structure": {"cell": {"a": 8.273, "c": 5.032}, "sites": [["Sm", "2a", 0, 0, 0], ["Mn", "8f", 0.25, 0.25, 0.25], ["Co", "8i", 0.3628, 0, 0], ["Co", "8j", 0.2742, 0.5, 0]], "relaxed_in": "r²SCAN", "starting_structure": "a calculated one from the Materials Project"}, "values": {"log_moment_slope_with_log_volume": 0.69, "hydrostatic_bulk_modulus_GPa": 129}, "ground_state": {"method": "r²SCAN", "program": "our DFT code", "energy_above_hull_meV_per_atom": 209, "magnetic_order_without_4f_moments": "ferromagnetic"}, "notes_on_the_results": {"notes": ["With 2% less and more volume (steps of 0.02 in ln V), and the shape and atoms relaxed, in the same magnetic order, the pressure changes by +2.68 and −2.50 GPa, which is a bulk modulus of 129 GPa. Each 1% of volume changes a by 0.28% and c by 0.44%.", "The integral of the spin density's size, which is 2.36 μB per atom, changes by −1.47% when squeezed and by +1.29% when stretched, so d ln m/d ln V is 0.69. The net moment changes by −0.325 and +0.277 μB per formula unit."]}, "run_times": {"this_property": ["Our DFT code, r²SCAN relaxation in a fixed cell, 7 runs (13 atoms, 500 k-points, spin-polarised): from 29 s (1 step) to 52 s (3 steps) on 16 vCPUs (Intel Xeon), summing to 4.5 min."]}}